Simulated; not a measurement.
{"formula": "CdSiAsP", "space_group": "Cc", "property": "electric field gradients and quadrupole couplings", "method": {"name": "r²SCAN", "program": "dft", "known_error": "In our tests on 74 crystals, 83 quadrupole couplings of various elements lay typically 10% from the measured ones, and within 25% four times in five, though small ones can be far off."}, "notes": ["The gradients are for atoms at rest. Vzz is the tensor's principal value of largest size. A coupling is the size of eQVzz/h, for the isotope's tabulated quadrupole moment Q (Stone, IAEA, INDC(NDS)-0833, 2021).", "The remaining notes are on the crystal's structure and ground state.", "The gap in r²SCAN is typically 20 to 30% too narrow, by our tests."], "caution": "Some of these results are doubtful; see the notes after them.", "values": {"sites": {"Cd": {"Vzz_1e21_V_per_m2": 6.78, "asymmetry": 0.1}, "Si": {"Vzz_1e21_V_per_m2": 0.31, "asymmetry": 0.93}, "As": {"Vzz_1e21_V_per_m2": -13.6, "asymmetry": 0.77, "Vzz_axis": "at 86° to its shortest bond (to Si)", "isotope": "75As", "quadrupole_coupling_size_MHz": 102, "highest_NQR_line_MHz": 55.8}, "P": {"Vzz_1e21_V_per_m2": -4.96, "asymmetry": 0.89}}}, "structure": {"cell": {"a": 8.217, "b": 8.213, "c": 6.694, "beta": 127.05}, "sites": [["Cd", "4a", 0, 0.1332, 0], ["Si", "4a", 0.0128, 0.38, 0.5], ["As", "4a", 0.1545, 0.1443, 0.7493], ["P", "4a", 0.1121, 0.3991, 0.251]], "relaxed_in": "r²SCAN", "starting_structure": "a calculated one from the Open Quantum Materials Database"}, "ground_state": {"method": "r²SCAN", "program": "dft", "energy_above_hull_meV_per_atom": 3, "magnetic_order": "none"}, "notes_on_the_results": {"notes": ["By Löwdin's projections, As's p orbital along the axis of Vzz holds 1.60 electrons, and the two across it 1.22 each on average. These counts move charge from anions to cations, so they compare only between sites with like neighbours, and to about 0.03 electron. In our tests such counts followed large changes of a gradient, but not always those of about 10%.", "Where the asymmetry is near 1, Vzz's sign and axis say little."]}, "run_times": {"this_property": ["r²SCAN single point with electric field gradients (8 atoms, 245 k-points): 17 s on 4 vCPUs (AMD EPYC).", "r²SCAN single point (8 atoms, 245 k-points): 25 s on 4 vCPUs (AMD EPYC).", "Together these used 2.8 vCPU-minutes."]}}